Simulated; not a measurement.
{"formula": "HgZnSe2", "space_group": "Pnma", "property": "band gap", "method": {"name": "HSE06, without phonons or spin–orbit coupling, but for the values that name the coupling", "program": "dft", "known_error": "In our tests on 150 semiconductors to which it gave 1 to 4 eV, HSE06 missed the measured gap by 0.3 eV on average, and was up to about 1 eV too narrow in ionic ones."}, "notes": ["The change that spin–orbit coupling makes to the gap is from HSE06 made self-consistent with it."], "caution": "The crystal's structure or ground state is in some doubt; see the notes after the results.", "values": {"band_gap_eV": 1.21, "gap_type": "direct", "valence_top_at": "Γ", "conduction_bottom_at": "Γ", "least_direct_gap_eV": 1.21, "band_gap_with_spin_orbit_eV": 1.19, "least_direct_gap_with_spin_orbit_eV": 1.19}, "structure": {"cell": {"a": 10.637, "b": 4.117, "c": 10.807}, "sites": [["Hg", "4c", 0.1343, 0.25, 0.1026], ["Zn", "4c", 0.0377, 0.25, 0.6283], ["Se", "4c", 0.3684, 0.25, 0.043], ["Se", "4c", 0.5058, 0.25, 0.6544]], "relaxed_in": "r²SCAN+rVV10", "starting_structure": "a calculated one from the Alexandria database"}, "ground_state": {"method": "r²SCAN+rVV10", "program": "dft", "energy_above_hull_meV_per_atom": 148, "band_gap_eV": 0.69, "band_gap_with_spin_orbit_eV": 0.68, "magnetic_order": "none"}, "notes_on_the_results": {"notes": ["The remaining notes are on the crystal's structure and ground state.", "Another structure of this formula, one from Alexandria in space group I-42d, lies 132 meV per atom below the crystal."]}, "run_times": {"this_property": ["HSE06 single point (16 atoms, 32 k-points): 25 s on 32 vCPUs (Intel Xeon).", "HSE06 single point (16 atoms, 8 k-points): 21 s on 16 vCPUs (Intel Xeon).", "HSE06+SOC single point (16 atoms, 8 k-points): 1.9 min on 16 vCPUs (Intel Xeon).", "Together these used 49 vCPU-minutes."]}}